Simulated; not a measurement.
{"formula": "Ba2InAlTe5", "space_group": "Cmc2_1", "property": "lattice thermal conductivity", "of": {"temperature_K": 300}, "method": {"name": "the phonons' Boltzmann equation with three-phonon, four-phonon and isotope scattering, and wave-like tunnelling between branches, on forces from r²SCAN+rVV10", "program": "The DFT code, phono3py 4.13 and FourPhonon 1.3, with our own scripts for the force constants", "known_error": "In our test of r²SCAN near 300 K on 7 crystals with such strongly damped phonons, it was typically a factor of 1.4 from the measured value, and mostly too low."}, "notes": ["The crystal is taken as perfectly ordered, and any mixing of its elements on one kind of site, as in a solid solution, would usually lower the conductivity, and greatly if their masses differ widely.", "The conductivity is a mean over directions, for the perfect lattice as it is at 0 K, whether or not that survives to this temperature.", "The force constants were fitted to the forces in 78 randomly displaced supercells, with Born charges found by perturbation theory with r²SCAN.", "The strongest bonds set the cubic forces' share, which says little of a loosely held atom.", "The carriers' medians are weighted by the heat that each mode carries, and that of the free path needn't be the product of the other two. These medians follow whichever modes still carry the heat, so more scattering can raise them.", "The carriers' speed along a direction is only its part that way, and the figures that name no direction are of the mean.", "Branches are counted from the lowest at each wavevector.", "The phonons' mesh has 390 wavevectors, and a listed mode's share of the heat is that of all its equivalent wavevectors together. The modes nearest Γ also stand for the longer waves that the mesh misses, so their shares, and those of the lowest frequencies, depend on the mesh.", "Tunnelling between branches is in the conductivity, and is left out of the shares of the heat and of the medians.", "An element's sites are numbered in the order in which the structure lists them.", "Wavevectors q are in the reciprocal axes of the conventional cell. After ≡ comes the shortest equivalent one.", "The values leave out spin–orbit coupling.", "The remaining notes are on the crystal's structure and ground state.", "Without spin–orbit coupling, a narrow gap in r²SCAN+rVV10 of a compound of Sb, Te, Hg or Tl can be too wide as well as too narrow.", "With spin–orbit coupling a gap in r²SCAN+rVV10 is usually too narrow, so it needn't be nearer the real one than the gap without."], "caution": "Some of these results are doubtful; see the notes after them.", "values": {"conductivity_W_per_m_K": 0.74, "conductivity_by_axis_W_per_m_K": {"a": 1.2, "b": 0.39, "c": 0.58}, "isotopically_pure_conductivity_W_per_m_K": 0.74, "conductivity_in_100_nm_grains_W_per_m_K": 0.64, "conductivity_by_axis_within_one_100_nm_grain_W_per_m_K": {"a": 1.1, "b": 0.33, "c": 0.47}, "frequency_below_which_heat_is_carried_in_100_nm_grains_cm-1": {"50%": 37, "90%": 114}, "percent_of_heat_by_the_lowest_three_branches_in_100_nm_grains": 41, "lattice_thermal_diffusivity_mm2_per_s": 0.65, "isochoric_heat_capacity_MJ_per_m3_K": 1.14, "heat_carriers": {"median_free_path_nm": 8.0, "median_speed_km_per_s": 1.4, "median_lifetime_ps": 6.2, "percent_of_heat_capacity_that_carries_half_the_heat": 1.6}, "heat_carriers_along_the_best_direction": {"median_speed_km_per_s": 1.1, "median_lifetime_ps": 4.0, "percent_of_heat_capacity_that_carries_half_the_heat": 2.9}, "heat_carriers_along_the_worst_direction": {"median_speed_km_per_s": 0.98, "median_lifetime_ps": 14, "percent_of_heat_capacity_that_carries_half_the_heat": 0.19}, "frequency_below_which_heat_is_carried_cm-1": {"50%": 31, "90%": 99}, "percent_of_heat_by_frequency_cm-1": {"0 to 50": 67, "50 to 100": 23, "100 to 150": 3, "150 to 200": 0, "200 to 250": 0, "250 to 300": 3, "over 300": 3}, "percent_of_heat_by_branch": {"1": 21, "2": 15, "3": 15, "4": 5, "5": 4, "6": 3, "7 to 54": 38}, "modes_that_carry_the_most_heat": [{"branch": 3, "at": "q = (0, 0, 1/5)", "equivalent_wavevectors": 2, "frequency_cm-1": 15, "speed_km_per_s": 3.0, "lifetime_ps": 37, "percent_of_heat": 3.3}, {"branch": 3, "at": "q = (1/13, 0, 0)", "equivalent_wavevectors": 2, "frequency_cm-1": 21, "speed_km_per_s": 3.5, "lifetime_ps": 21, "percent_of_heat": 3.2}, {"branch": 1, "at": "q = (1/13, 0, 0)", "equivalent_wavevectors": 2, "frequency_cm-1": 11, "speed_km_per_s": 1.9, "lifetime_ps": 60, "percent_of_heat": 2.7}, {"branch": 3, "at": "q = (1/13, 1/3, 0)", "equivalent_wavevectors": 4, "frequency_cm-1": 26, "speed_km_per_s": 3.1, "lifetime_ps": 14, "percent_of_heat": 2.6}, {"branch": 2, "at": "q = (1/13, 1/3, 1/5)", "equivalent_wavevectors": 8, "frequency_cm-1": 16, "speed_km_per_s": 1.6, "lifetime_ps": 28, "percent_of_heat": 2.6}, {"branch": 1, "at": "q = (0, 0, 1/5)", "equivalent_wavevectors": 2, "frequency_cm-1": 8, "speed_km_per_s": 1.6, "lifetime_ps": 100, "percent_of_heat": 2.4}, {"branch": 1, "at": "q = (0, 1/3, 0)", "equivalent_wavevectors": 2, "frequency_cm-1": 8, "speed_km_per_s": 1.5, "lifetime_ps": 76, "percent_of_heat": 1.9}, {"branch": 2, "at": "q = (1/13, 0, 1/5)", "equivalent_wavevectors": 4, "frequency_cm-1": 13, "speed_km_per_s": 1.6, "lifetime_ps": 31, "percent_of_heat": 1.6}], "heat_capacity_weighted_anharmonic_linewidth_percent_of_frequency": 4.0, "cubic_forces_at_classical_thermal_displacements_percent_of_harmonic": 22, "four_phonon_percent_of_heat_carrying_phonons_scattering": 13, "tunnelling_percent_of_conductivity": 23}, "structure": {"cell": {"a": 4.383, "b": 21.186, "c": 13.645}, "sites": [["Ba", "4a", 0, 0.1143, 0], ["Ba", "4a", 0, 0.1195, 0.3861], ["In", "4a", 0, 0.2279, 0.6598], ["Al", "4a", 0, 0.4344, 0.2364], ["Te", "4a", 0, 0.043, 0.6301], ["Te", "4a", 0, 0.2813, 0.0152], ["Te", "4a", 0, 0.3153, 0.301], ["Te", "4a", 0, 0.3581, 0.692], ["Te", "4a", 0, 0.4946, 0.4012]], "relaxed_in": "r²SCAN+rVV10", "starting_structure": "a calculated one from the Alexandria database"}, "ground_state": {"method": "r²SCAN+rVV10", "program": "dft", "energy_above_hull_meV_per_atom": 40, "magnetic_order": "none"}, "notes_on_the_results": {"notes": ["The conductivity would be 16% higher without four-phonon scattering, and 2% lower in the relaxation-time approximation.", "Our own correction for the longest sound waves, which phono3py's mesh samples poorly, gives 9% of the conductivity.", "The grains' walls are taken to scatter every phonon. The conductivity in grains includes 0.17 W/(m K) of tunnelling, which was calculated again with the walls' scattering added to the modes' widths. The values by axis within one grain include tunnelling.", "Tunnelling isn't calculated again for the mean values without four-phonon scattering and with one isotope of each element, but is held at 0.17 W/(m K).", "By the fitted force constants, the lowest optical mode at Γ is 19 cm⁻¹, moving the atoms mostly along a, with 97% of its kinetic energy on Te (79% on Te3 and 12% on Te2); and the lowest mode of the waves that double the cell, at the zone-boundary point q = (1, 0, 0) ≡ (0, 1, 0), is 18 cm⁻¹, moving the atoms mostly along a, with 95% of its kinetic energy on Te (73% on Te3 and 15% on Te2). Under 40 cm⁻¹ the fit can be off by tens of cm⁻¹, and can hide a weak instability. A mode can be low because its atoms are heavy, so these shares needn't show which atom is held most loosely.", "At 300 K its phonons are strongly damped. Heat then also shifts their frequencies, which is left out, and can change the value by a third or more.", "A separate calculation of its harmonic spectrum, by frozen waves, found no imaginary mode at its own wavevectors."]}, "run_times": {"this_property": ["Drawing of randomly displaced supercells: 2 s on 4 vCPUs (AMD EPYC).", "r²SCAN+rVV10 single point, 82 runs: from 17 s (72 atoms, 2 k-points) to 2.6 min (90 atoms, 2×2×2 k-mesh) on 16 vCPUs (Intel Xeon), summing to 66 min.", "r²SCAN DFPT permittivity and Born charges with their ground state (18 atoms, 40 k-points, further k-points of its own for the field's response): 3.5 min on 16 vCPUs (Intel Xeon).", "phono3py and FourPhonon, phonon Boltzmann transport with three-phonon scattering and randomly sampled four-phonon processes, after a fit of force constants to given forces (18 atoms, 390 three-phonon q-points): 4.1 min on 16 vCPUs (AMD EPYC).", "Together these used 19 vCPU-hours."]}}